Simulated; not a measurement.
{"material": "amorphous Sc₀.₅Si₀.₅O₁.₂₇N₀.₃₂ on GaN", "family": "amorphous insulators on GaN and silicon carbide", "design": {"channel": "GaN", "host": "Sc", "guest": "Si", "share": 0.5, "nitrogen": 0.2}, "what": "one cell of amorphous Sc₀.₅Si₀.₅O₁.₂₇N₀.₃₂", "formula": "Sc22N14O56Si22", "method": "Quenched from the melt with the learned potential PET-MAD, which also gave the vibrations, and relaxed with its cell in r²SCAN (our DFT code). The gap with vibrations is from one snapshot, so its difference from the gap at rest is noisy. A gap is at Γ. It passes over one filled level for every 20 anions, and up to as many empty ones that are spread over fewer than ten atoms. The optical permittivity is from r²SCAN in VASP.", "check_against_measurements": {"summary": "Barriers for holes were compared with 18 photoemission values from three groups, mostly of simple oxides on GaN. A change of insulator within one group's values was 0.63 eV off, against 1.03 eV for predicting no change, but among the metal oxides alone it was hardly better than predicting no change. Barriers for electrons failed the same check (1.6 eV off, no better than no change), and oxynitrides, the interface's own dipole and the other properties are unchecked.", "properties": {"barrier for holes": {"bar": "missed, with an error in a change of 0.63 eV, where 0.5 was allowed and predicting no change gives 1.03", "least_change_taken_as_resolved": "0.65 eV"}}, "failed": {"barrier for electrons": "an error in a change of 1.63 eV, against a bar of 0.50 and 1.60 for predicting no change"}}, "known_limit": "Against 12 measured cases on GaN and SiC, ten of this method's conduction edges were within about 0.8 eV, as often high as low. MgO's was about 3 eV too low, and that of an oxide of Al and Ti 1.5 eV too high. So a change in the barrier for electrons between insulators was no better than predicting none.", "caveats": ["By our own rule, a cell is partly crystallised if its cations' strongest Bragg peak is over half a perfect crystal's. Glassy ones have 0.15 to 0.4 of it, and some lie between.", "The hybrid's gaps of these glasses can miss those of real films by about 2 eV either way. Silica's is 9.9 eV against a measured 8.9 (Afanas'ev and Stesmans, 2000), and MgO's barriers on GaN are 2.3 eV for holes and 0.1 for electrons, against a measured 1.2 and 2.8 (Supardan and colleagues, 2019)."], "quench_ps": 13.8, "partly_crystallised": false, "density_g_cm3": 3.126, "optical_permittivity_zz": 3.506, "gap_ev": {"r2scan": 4.076, "hse06": 4.902, "dielectric_dependent_pbe0": 5.986, "dielectric_dependent_pbe0_with_vibrations": 5.735}, "cations": {"Sc": {"anions_around": 5.773, "median_bond_angstrom": 2.147}, "Si": {"anions_around": 3.955, "median_bond_angstrom": 1.655}}, "largest_force_left_ev_angstrom": 0.021, "structure_from_learned_potential": {"lattice_angstrom": [[11.26, 0.0, 0.0], [0.0, 11.26, 0.0], [0.0, 0.0, 11.26]], "sites_fractional": [["O", 0.6731, 0.9181, 0.3355], ["O", 0.3619, 0.8995, 0.1336], ["Si", 0.9701, 0.4204, 0.5385], ["Si", 0.2472, 0.8267, 0.0682], ["Sc", 0.6378, 0.0844, 0.3027], ["O", 0.5958, 0.4743, 0.0137], ["O", 0.0485, 0.0561, 0.8519], ["Sc", 0.1603, 0.5858, 0.0813], ["Sc", 0.8432, 0.6341, 0.4239], ["O", 0.75, 0.1271, 0.444], ["Sc", 0.2521, 0.6983, 0.8119], ["N", 0.9057, 0.7322, 0.2675], ["O", 0.3323, 0.7389, 0.9845], ["Sc", 0.9932, 0.8542, 0.8818], ["Sc", 0.3798, 0.2155, 0.3686], ["Sc", 0.462, 0.5832, 0.0072], ["Si", 0.7546, 0.9776, 0.736], ["N", 0.3311, 0.4784, 0.0727], ["Sc", 0.6501, 0.8233, 0.4995], ["O", 0.2694, 0.1362, 0.9209], ["O", 0.859, 0.2825, 0.7742], ["O", 0.5291, 0.4757, 0.5712], ["Si", 0.9279, 0.8235, 0.6097], ["Si", 0.8885, 0.6069, 0.1812], ["O", 0.8182, 0.5171, 0.2782], ["N", 0.4132, 0.7817, 0.3595], ["O", 0.7544, 0.5405, 0.5364], ["Sc", 0.5104, 0.8316, 0.0176], ["N", 0.5303, 0.7101, 0.1483], ["Si", 0.1778, 0.0683, 0.3063], ["O", 0.1711, 0.7038, 0.4029], ["N", 0.4595, 0.5336, 0.3189], ["Si", 0.7272, 0.3362, 0.7927], ["O", 0.2606, 0.1486, 0.2235], ["O", 0.124, 0.2208, 0.675], ["Si", 0.3804, 0.9124, 0.2807], ["Si", 0.8696, 0.2023, 0.4408], ["N", 0.5975, 0.6918, 0.6468], ["O", 0.7802, 0.6495, 0.0934], ["O", 0.3928, 0.3238, 0.2296], ["N", 0.8916, 0.9168, 0.7238], ["O", 0.478, 0.2638, 0.0107], ["O", 0.6409, 0.6917, 0.3608], ["Sc", 0.169, 0.5126, 0.4317], ["Si", 0.1701, 0.8902, 0.6261], ["O", 0.3484, 0.3739, 0.4611], ["O", 0.5919, 0.7069, 0.9047], ["O", 0.1808, 0.5608, 0.7313], ["N", 0.1605, 0.7531, 0.1588], ["O", 0.6697, 0.891, 0.0706], ["Si", 0.9727, 0.4174, 0.0038], ["Si", 0.6547, 0.5529, 0.6332], ["O", 0.9787, 0.1421, 0.5215], ["O", 0.0953, 0.1438, 0.0639], ["Si", 0.3013, 0.7321, 0.4554], ["O", 0.0501, 0.8766, 0.5412], ["O", 0.4623, 0.0274, 0.2941], ["O", 0.901, 0.2196, 0.2996], ["O", 0.9053, 0.9532, 0.0218], ["Sc", 0.1546, 0.3929, 0.7575], ["Sc", 0.7189, 0.7856, 0.2129], ["O", 0.7755, 0.1076, 0.6778], ["Sc", 0.2943, 0.1458, 0.7404], ["O", 0.8843, 0.4829, 0.9093], ["O", 0.1745, 0.9262, 0.9879], ["N", 0.4517, 0.0865, 0.6807], ["O", 0.6929, 0.2916, 0.9273], ["O", 0.9887, 0.54, 0.4572], ["N", 0.4407, 0.8395, 0.7895], ["O", 0.2462, 0.9406, 0.3336], ["O", 0.9139, 0.3001, 0.0694], ["O", 0.2842, 0.8157, 0.5706], ["Sc", 0.993, 0.5968, 0.789], ["Si", 0.7646, 0.9871, 0.0181], ["Sc", 0.9444, 0.117, 0.1432], ["Si", 0.1092, 0.2138, 0.5288], ["N", 0.6333, 0.9391, 0.6497], ["O", 0.9873, 0.4454, 0.6783], ["Sc", 0.6127, 0.1444, 0.5921], ["Si", 0.6043, 0.33, 0.0345], ["O", 0.7203, 0.9993, 0.879], ["Sc", 0.7514, 0.605, 0.9219], ["O", 0.0478, 0.0186, 0.2718], ["Sc", 0.4835, 0.407, 0.7423], ["O", 0.3277, 0.3298, 0.7533], ["O", 0.8572, 0.3346, 0.4988], ["O", 0.1393, 0.8278, 0.7527], ["Sc", 0.318, 0.2667, 0.0679], ["Si", 0.4955, 0.9516, 0.7106], ["O", 0.6592, 0.3043, 0.1661], ["Sc", 0.9466, 0.1397, 0.7257], ["O", 0.5377, 0.1872, 0.431], ["N", 0.9929, 0.5184, 0.1182], ["Si", 0.52, 0.7092, 0.7738], ["O", 0.1107, 0.6733, 0.9213], ["O", 0.3363, 0.5973, 0.5068], ["O", 0.2103, 0.0221, 0.6446], ["O", 0.8239, 0.8078, 0.5073], ["Si", 0.5108, 0.6748, 0.2915], ["O", 0.8782, 0.7184, 0.8718], ["O", 0.0983, 0.3975, 0.9319], ["O", 0.6144, 0.2804, 0.7101], ["Sc", 0.0676, 0.8152, 0.2966], ["Si", 0.1461, 0.0683, 0.9561], ["Sc", 0.8191, 0.3556, 0.2114], ["O", 0.4287, 0.5922, 0.806], ["O", 0.2214, 0.4963, 0.2685], ["O", 0.1978, 0.1426, 0.4354], ["Si", 0.4305, 0.4902, 0.464], ["O", 0.76, 0.0879, 0.1232], ["N", 0.6788, 0.4842, 0.7672], ["N", 0.0973, 0.3534, 0.4879], ["O", 0.9551, 0.6895, 0.646], ["Si", 0.3552, 0.4636, 0.2221]]}, "structure_after_r2scan": {"lattice_angstrom": [[11.178, -0.029, -0.249], [-0.029, 11.812, -0.111], [-0.249, -0.111, 10.867]], "sites_fractional": [["O", 0.7023, 0.9036, 0.3257], ["O", 0.3639, 0.8997, 0.1363], ["Si", 0.9678, 0.4147, 0.5261], ["Si", 0.2465, 0.8318, 0.0625], ["Sc", 0.6574, 0.0497, 0.2743], ["O", 0.5162, 0.4229, 0.955], ["O", 0.0328, 0.0636, 0.863], ["Sc", 0.153, 0.5938, 0.091], ["Sc", 0.8534, 0.6352, 0.4368], ["O", 0.7236, 0.1437, 0.4264], ["Sc", 0.2523, 0.6809, 0.7982], ["N", 0.9137, 0.7207, 0.2669], ["O", 0.3282, 0.7551, 0.9704], ["Sc", 0.9908, 0.861, 0.8806], ["Sc", 0.3362, 0.2592, 0.3959], ["Sc", 0.4649, 0.5821, 0.0046], ["Si", 0.7564, 0.9749, 0.7233], ["N", 0.3232, 0.5272, 0.0832], ["Sc", 0.6509, 0.8194, 0.4916], ["O", 0.2727, 0.1282, 0.923], ["O", 0.8524, 0.2882, 0.7697], ["O", 0.5356, 0.4835, 0.5742], ["Si", 0.9337, 0.8235, 0.6029], ["Si", 0.8894, 0.5975, 0.1831], ["O", 0.8173, 0.5204, 0.2823], ["N", 0.4209, 0.7835, 0.364], ["O", 0.766, 0.5373, 0.5433], ["Sc", 0.5051, 0.8275, 0.0071], ["N", 0.5329, 0.7073, 0.1436], ["Si", 0.1866, 0.0592, 0.3216], ["O", 0.176, 0.7108, 0.4094], ["N", 0.454, 0.5428, 0.3217], ["Si", 0.7222, 0.341, 0.7913], ["O", 0.2799, 0.137, 0.2505], ["O", 0.1162, 0.2153, 0.6824], ["Si", 0.3913, 0.9103, 0.2887], ["Si", 0.8512, 0.2067, 0.428], ["N", 0.616, 0.6887, 0.651], ["O", 0.7799, 0.6368, 0.0857], ["O", 0.3517, 0.3422, 0.2298], ["N", 0.8903, 0.9094, 0.7191], ["O", 0.4885, 0.2211, 0.0515], ["O", 0.6445, 0.6885, 0.36], ["Sc", 0.1745, 0.5253, 0.4621], ["Si", 0.1752, 0.8921, 0.638], ["O", 0.3319, 0.4167, 0.4788], ["O", 0.5994, 0.695, 0.912], ["O", 0.1812, 0.551, 0.689], ["N", 0.1544, 0.764, 0.1487], ["O", 0.6678, 0.8919, 0.0721], ["Si", 0.9768, 0.4128, 0.9936], ["Si", 0.6615, 0.5513, 0.6351], ["O", 0.9592, 0.1513, 0.5192], ["O", 0.1166, 0.1442, 0.0762], ["Si", 0.3086, 0.7438, 0.4622], ["O", 0.0553, 0.8809, 0.5409], ["O", 0.4906, 0.0062, 0.3037], ["O", 0.8946, 0.2134, 0.2869], ["O", 0.9038, 0.9465, 0.0252], ["Sc", 0.1574, 0.3885, 0.7452], ["Sc", 0.7212, 0.7701, 0.2049], ["O", 0.7729, 0.1033, 0.677], ["Sc", 0.3068, 0.1486, 0.7429], ["O", 0.8928, 0.4877, 0.8989], ["O", 0.1712, 0.932, 0.9854], ["N", 0.4669, 0.0802, 0.719], ["O", 0.6879, 0.289, 0.9246], ["O", 0.9935, 0.5297, 0.4517], ["N", 0.468, 0.8377, 0.7988], ["O", 0.2604, 0.9413, 0.3479], ["O", 0.9224, 0.2966, 0.0572], ["O", 0.2925, 0.8281, 0.5804], ["Sc", 0.9983, 0.5911, 0.7708], ["Si", 0.7631, 0.9794, 0.0144], ["Sc", 0.9495, 0.1266, 0.1341], ["Si", 0.094, 0.2141, 0.5323], ["N", 0.6306, 0.9372, 0.6338], ["O", 0.9807, 0.4388, 0.6723], ["Sc", 0.5926, 0.1487, 0.597], ["Si", 0.5891, 0.3175, 0.0256], ["O", 0.7182, 0.988, 0.8703], ["Sc", 0.7683, 0.6127, 0.9051], ["O", 0.0564, 0.0177, 0.2707], ["Sc", 0.4826, 0.4153, 0.7585], ["O", 0.3298, 0.3266, 0.7497], ["O", 0.8505, 0.339, 0.473], ["O", 0.1397, 0.8188, 0.7577], ["Sc", 0.3209, 0.2202, 0.0942], ["Si", 0.509, 0.949, 0.7211], ["O", 0.6655, 0.3519, 0.1504], ["Sc", 0.9387, 0.153, 0.7319], ["O", 0.4705, 0.2032, 0.4775], ["N", 0.9866, 0.5036, 0.1219], ["Si", 0.5313, 0.708, 0.7729], ["O", 0.1271, 0.6345, 0.9066], ["O", 0.3559, 0.6247, 0.5235], ["O", 0.2123, 0.0172, 0.6731], ["O", 0.8258, 0.8073, 0.4986], ["Si", 0.5095, 0.6748, 0.2896], ["O", 0.8985, 0.7164, 0.8642], ["O", 0.0986, 0.3874, 0.9199], ["O", 0.6075, 0.2913, 0.7017], ["Sc", 0.0676, 0.8155, 0.297], ["Si", 0.1474, 0.0681, 0.9572], ["Sc", 0.833, 0.3679, 0.2056], ["O", 0.4289, 0.6017, 0.7966], ["O", 0.2085, 0.5141, 0.2839], ["O", 0.1875, 0.1381, 0.4521], ["Si", 0.4317, 0.5146, 0.4726], ["O", 0.76, 0.0865, 0.1127], ["N", 0.6826, 0.4841, 0.7729], ["N", 0.0986, 0.3471, 0.4895], ["O", 0.9627, 0.6911, 0.6233], ["Si", 0.3362, 0.4808, 0.2262]]}, "run_times": ["r²SCAN and HSE06 on the channel's crystal in our DFT code (4 atoms): 11 s on 16 vCPUs (Intel Xeon).", "melt, quench and vibrations of the glass with PET-MAD, 6 runs (114 atoms): 1,713 to 3,330 s each on 4 vCPUs (AMD EPYC, Intel Xeon).", "r²SCAN relaxation of the glass in our DFT code, 6 runs (114 atoms): 130 to 407 s each on 16 vCPUs (AMD EPYC).", "levels of the glass in our DFT code, once with HSE06 and twice with dielectric-dependent PBE0, 6 runs (114 atoms): 219 to 658 s each on 16 vCPUs (AMD EPYC, Intel Xeon).", "melt and quench of the insulator on the channel with PET-MAD, 10 runs (295 atoms): 896 to 2,031 s each on 16 vCPUs (AMD EPYC, Intel Xeon).", "r²SCAN relaxation of the stack in our DFT code, 10 runs (385 atoms): 502 to 906 s each on 16 vCPUs (Intel Xeon)."]}